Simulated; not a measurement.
{"formula": "Rb2LaInBr6", "space_group": "P2_1/c", "property": "relaxed structure and formation energy", "method": {"name": "r²SCAN+rVV10", "program": "dft"}, "notes": ["A learned potential took the relaxation's first steps, and DFT finished it. No distortion of lower symmetry was looked for, except any that an order of spins or orbitals brings, so the crystal may be unstable against one.", "The hull is built from a list of measured and predicted phases of these elements, in the same method. Most of those were relaxed by a learned potential and then loosely by DFT, which in a few left the potential's cell as it was.", "A label such as Br1 counts that element's sites, in the structure's order.", "Our list of phases has no other structure of this formula, so none was compared.", "The gap of a halide in r²SCAN+rVV10 is typically 25 to 35% too narrow, by our tests."], "values": {"formation_energy_eV_per_atom": -1.841, "energy_above_hull_meV_per_atom": 63, "cohesive_energy_eV_per_atom": 3.58, "band_gap_eV": 3.21, "gap_is_direct": false, "least_direct_gap_eV": 3.23, "density_g_per_cm3": 3.95, "volume_Å3_per_atom": 38.03, "magnetic_order": "none", "dimensions_of_bonding": 3, "is_polar": false, "nearest_neighbours_Å": {"La–Br": 2.93, "In–Br": 3.19, "Rb–Br": 3.39}, "neighbours": {"Rb": "8 Br at 3.39 to 4.18 Å [1 more Br at 4.75 Å]", "La": "6 Br (2 at 2.93, 2 at 2.94 and 2 at 2.95 Å) [LaBr₆ octahedron]", "In": "6 Br (2 at 3.19, 2 at 3.24 and 2 at 3.25 Å) [InBr₆ octahedron, angles 83 to 97°]", "Br1": "1 La at 2.93 Å, 1 In at 3.19 Å and 2 Rb at 3.39 and 3.40 Å", "Br2": "1 La at 2.95 Å, 1 In at 3.25 Å and 3 Rb (1 at 3.45, 1 at 3.59 and 1 at 4.18 Å)", "Br3": "1 La at 2.94 Å, 1 In at 3.24 Å and 3 Rb (1 at 3.42, 1 at 3.60 and 1 at 3.79 Å)"}, "lowest_mixture_of_other_formulas": [{"formula": "Rb2LaBr5", "space_group": "Pnma", "share_of_atoms": 0.8, "formation_energy_eV_per_atom": -2.195, "structure_is_from": "the Materials Project"}, {"formula": "InBr", "space_group": "Cmcm", "share_of_atoms": 0.2, "formation_energy_eV_per_atom": -0.741, "structure_is_from": "the Materials Project"}], "energy_above_that_mixture_meV_per_atom": 63}, "structure": {"cell": {"a": 7.722, "b": 8.71, "c": 13.273, "beta": 121.57}, "sites": [["Rb", "4e", 0.2985, 0.0952, 0.7531], ["La", "2a", 0, 0, 0], ["In", "2d", 0.5, 0, 0.5], ["Br", "4e", 0.1054, 0.0502, 0.2438], ["Br", "4e", 0.2266, 0.7084, 0.0676], ["Br", "4e", 0.3675, 0.1708, 0.053]], "relaxed_in": "r²SCAN+rVV10", "before_relaxation": {"source": "a calculated one from the Alexandria database", "space_group": "P2_1/c", "cell": {"a": 8.144, "b": 8.693, "c": 14.129, "beta": 123.87}, "sites": [["Rb", "4e", 0.2844, 0.0781, 0.7541], ["La", "2a", 0, 0, 0], ["In", "2d", 0.5, 0, 0.5], ["Br", "4e", 0.1144, 0.0454, 0.2363], ["Br", "4e", 0.2417, 0.716, 0.0667], ["Br", "4e", 0.3484, 0.1831, 0.0557]]}}, "notes_on_the_results": {"notes": ["Through its 6 Br, La shares corners with 6 In. Through its 6 Br, In shares corners with 6 La. That count leaves out Rb.", "The formation energy is relative to bcc Rb, double hcp La, fcc In and solid Br₂.", "No moments survive from a start with parallel spins.", "The band gap is indirect, from the zone-boundary point k = (0, 0.5, 0.5) to the zone-boundary point k = (0.5, 0.5, −0.5). The least direct gap lies at the zone-boundary point k = (0, 0.5, 0.5). Here k is in the reciprocal axes of the conventional cell."], "on_the_method": {"known_error": "On compounds with a large volume per atom in our tests, it missed measured formation enthalpies by 0.06 eV per atom and volumes by 1.7% on average. Its competing phases and elements may have used any of our builds. Put on one zero, their energies agreed within 0.13 meV per atom in nine of ten, but about one magnetic run in fifty ended in another state."}}, "run_times": {"relaxation_and_ground_state": ["The learned potential PET-MAD, first guess at the structure, which DFT may not use (20 atoms): 10 s on 4 vCPUs (AMD EPYC).", "r²SCAN+rVV10 single point (20 atoms, 12 k-points, spin-polarised): 16 s on 16 vCPUs (Intel Xeon).", "r²SCAN+rVV10 relaxation, 2 runs (20 atoms): 25 s (60 k-points, 2 steps) and 28 s (12 k-points, 7 steps) on 16 vCPUs (Intel Xeon).", "r²SCAN+rVV10 single point with band energies, 2 runs (20 atoms, 12 k-points): 21 s (bands at 61 k-points) and 30 s (bands at 54 k-points) on 16 vCPUs (Intel Xeon).", "Together these used 33 vCPU-minutes."]}}